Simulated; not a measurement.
{"formula": "CuAuO2", "space_group": "R-3m", "property": "plasma frequency and Fermi velocity", "method": {"name": "r²SCAN", "program": "The DFT code and BoltzTraP2 26.3.1", "known_error": "In our tests on 28 metals, its plasma frequencies missed the measured ones by 13% in the median and were mostly too high, most of all in the magnets Fe and FeSn, at 1.7 and 2.6 times the measured."}, "notes": ["BoltzTraP2 interpolated the bands from 787 irreducible k-points. The sums over the Fermi surface are at 300 K, without spin–orbit coupling, averaged over magnetic domains. The plasma frequency is Drude's, unscreened. All electrons are taken to have one mean free path λ, which isn't calculated. Correlations that make electrons heavier are left out.", "These are the figures of the magnetic order that is given, and can change much with that order.", "The remaining notes are on the crystal's structure and ground state.", "Without a U, r²SCAN can turn an insulating oxide or halide with moments into a metal.", "r²SCAN can give a metal moments that are too large, or that the real one lacks, and can choose the wrong order."], "caution": "Some of these results are doubtful; see the notes after them.", "values": {"plasma_frequency_eV": 1.35, "rms_fermi_velocity_1e5_m_per_s": 2.23, "resistivity_times_mean_free_path_1e-16_ohm_m2": 77.4, "lowest_plasma_frequency_eV": 0.87, "highest_plasma_frequency_eV": 1.54, "resistivity_times_mean_free_path_along_best_axis_1e-16_ohm_m2": 63.9, "resistivity_times_mean_free_path_along_worst_axis_1e-16_ohm_m2": 134}, "structure": {"cell": {"a": 2.987, "c": 18.194}, "sites": [["Cu", "3a", 0, 0, 0], ["Au", "3b", 0, 0, 0.5], ["O", "6c", 0, 0, 0.3889]], "relaxed_in": "r²SCAN", "starting_structure": "a calculated one from the Alexandria database"}, "ground_state": {"method": "r²SCAN", "program": "dft", "energy_above_hull_meV_per_atom": 0, "magnetic_order": "antiferromagnetic", "kind_of_order_is_decided_in_this_method": false}, "notes_on_the_results": {"notes": ["The plasma frequency is 1.54 eV in the ab plane and 0.87 along c, with a root mean square of 1.35. On their own k-mesh, these sums have 0.17 states per eV and atom at the Fermi level.", "The resistivity times λ is 63.9 × 10⁻¹⁶ Ω m² in the ab plane and 134 along c, with a harmonic mean of 77.4.", "In this method it has few carriers, whose number rests on a slight overlap of the bands, so these figures are only rough.", "The remaining notes are on the crystal's structure and ground state.", "The magnetic order is undecided, since the lowest states are too close to rank with confidence.", "A non-collinear magnetic order, of which none was calculated, is likely to be lower.", "In its magnetic order, a distortion strains the crystal by up to 0.2%, which is averaged out in the structure that is given."]}, "run_times": {"this_property": ["r²SCAN single point with band energies, 6 runs (16 atoms, 1,568 k-points, spin-polarised): from 87 s (bands at 393 k-points) to 3.9 min (bands at 394 k-points) on 16 vCPUs, summing to 13 min.", "BoltzTraP2, band interpolation and Boltzmann transport, 3 runs (16 atoms, 12 bands): from 4 s (111 irreducible k-points) to 7 s (787 irreducible k-points) on 4 vCPUs (AMD EPYC), summing to 16 s.", "Together these used 3.5 vCPU-hours."]}}